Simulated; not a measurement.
{"formula": "CmTeCl", "space_group": "P4/nmm", "property": "lattice thermal conductivity", "of": {"temperature_K": 600}, "method": {"name": "the phonons' Boltzmann equation with three-phonon, four-phonon and isotope scattering but none by spins, and wave-like tunnelling between branches, on forces from r²SCAN+rVV10", "program": "The DFT code, phono3py 4.13 and FourPhonon 1.3, with our own scripts for the force constants"}, "notes": ["The crystal is taken as perfectly ordered, and any mixing of its elements on one kind of site, as in a solid solution, would usually lower the conductivity, and greatly if their masses differ widely.", "The conductivity is a mean over directions, for the perfect lattice as it is at 0 K, whether or not that survives to this temperature.", "The forces are those of the ferromagnetic state that was calculated, at 0 K. Heat that the spins carry is left out, and so is their scattering of phonons. That scattering would lower the lattice's part, above all where the spins are disordered. In our test at 300 K, MnF₂, MnO and MnTe, and NiO and Fe₂O₃ with a U, came out at 0.7 to 1.4 times their measured conductivities, but Cr₂O₃ at 3.4 times.", "The strongest bonds set the cubic forces' share, which says little of a loosely held atom.", "The carriers' medians are weighted by the heat that each mode carries, and that of the free path needn't be the product of the other two. These medians follow whichever modes still carry the heat, so more scattering can raise them.", "Branches are counted from the lowest at each wavevector.", "The phonons' mesh has 2,025 wavevectors, and a listed mode's share of the heat is that of all its equivalent wavevectors together. The modes nearest Γ also stand for the longer waves that the mesh misses, so their shares, and those of the lowest frequencies, depend on the mesh.", "Tunnelling between branches is in the conductivity, and is left out of the shares of the heat and of the medians.", "The heat capacity and the diffusivity too are the vibrations' alone.", "Cm is taken as one isotope, and the defects that radioactive decay leaves in a real crystal, which lower its conductivity, are left out.", "Wavevectors q are in the reciprocal axes of the conventional cell.", "The vibrations are calculated without spin–orbit coupling, which can shift them with such heavy atoms.", "We haven't tested the vibrations of any compound of Np, Pu, Am or Cm against measurement.", "The remaining notes are on the crystal's structure and ground state.", "Nearly all the compounds of Cm from which the hull is built are copies of like elements' compounds, so a missing competing phase is likelier than usual.", "The ground state's two gaps alone don't show whether spin–orbit coupling has inverted the bands.", "With spin–orbit coupling a gap in r²SCAN+rVV10 is usually too narrow, unless the bands are inverted, so it needn't be nearer the real one than the gap without.", "r²SCAN+rVV10 can choose the wrong magnetic order, or give one to a crystal that really has none."], "caution": "Some of these results are doubtful; see the notes after them.", "structure": {"origin_choice": 2, "cell": {"a": 4.412, "c": 8.107}, "sites": [["Cm", "2c", 0.25, 0.25, 0.2404], ["Te", "2c", 0.25, 0.25, 0.6361], ["Cl", "2a", 0.75, 0.25, 0]], "relaxed_in": "r²SCAN+rVV10", "starting_structure": "a calculated one, made by putting other elements into a structure from the Materials Project or the Crystallography Open Database, with its cell estimated from like compounds, by learned potentials and a fit to DFT's volumes"}, "values": {"conductivity_W_per_m_K": 1.7, "conductivity_by_axis_W_per_m_K": {"a": 1.9, "b": 1.9, "c": 1.2}, "isotopically_pure_conductivity_W_per_m_K": 1.7, "conductivity_in_100_nm_grains_W_per_m_K": 1.5, "conductivity_by_axis_within_one_100_nm_grain_W_per_m_K": {"a": 1.7, "b": 1.7, "c": 0.95}, "frequency_below_which_heat_is_carried_in_100_nm_grains_cm-1": {"50%": 67, "90%": 206}, "percent_of_heat_by_the_lowest_three_branches_in_100_nm_grains": 42, "lattice_thermal_diffusivity_mm2_per_s": 1.1, "isochoric_heat_capacity_MJ_per_m3_K": 1.56, "heat_carriers": {"median_free_path_nm": 4.6, "median_speed_km_per_s": 2.0, "median_lifetime_ps": 2.9, "percent_of_heat_capacity_that_carries_half_the_heat": 5.9}, "frequency_below_which_heat_is_carried_cm-1": {"50%": 58, "90%": 202}, "percent_of_heat_by_frequency_cm-1": {"0 to 25": 22, "25 to 50": 21, "50 to 75": 17, "75 to 100": 8, "100 to 125": 4, "125 to 150": 5, "150 to 175": 6, "175 to 200": 6, "200 to 225": 4, "225 to 250": 4, "over 250": 2}, "percent_of_heat_by_branch": {"1": 20, "2": 13, "3": 17, "4": 6, "5": 9, "6": 3, "7 to 18": 33}, "modes_that_carry_the_most_heat": [{"branch": 3, "at": "q = (0, 0, 1/9)", "equivalent_wavevectors": 2, "frequency_cm-1": 17, "speed_km_per_s": 3.8, "lifetime_ps": 68, "percent_of_heat": 2.7}, {"branch": 3, "at": "q = (1/15, 0, 0)", "equivalent_wavevectors": 4, "frequency_cm-1": 17, "speed_km_per_s": 3.4, "lifetime_ps": 36, "percent_of_heat": 2.6}, {"branch": 3, "at": "q = (1/15, 0, 1/9)", "equivalent_wavevectors": 8, "frequency_cm-1": 24, "speed_km_per_s": 3.5, "lifetime_ps": 18, "percent_of_heat": 2.4}, {"branch": 1, "at": "q = (1/15, 0, 1/9)", "equivalent_wavevectors": 8, "frequency_cm-1": 13, "speed_km_per_s": 1.9, "lifetime_ps": 42, "percent_of_heat": 1.6}, {"branch": 1, "at": "q = (1/15, 0, 0)", "equivalent_wavevectors": 4, "frequency_cm-1": 10, "speed_km_per_s": 1.9, "lifetime_ps": 57, "percent_of_heat": 1.3}, {"branch": 2, "at": "q = (1/15, 0, 1/9)", "equivalent_wavevectors": 8, "frequency_cm-1": 15, "speed_km_per_s": 2.2, "lifetime_ps": 19, "percent_of_heat": 1.0}, {"branch": 1, "at": "q = (1/15, 1/15, 0)", "equivalent_wavevectors": 4, "frequency_cm-1": 11, "speed_km_per_s": 1.5, "lifetime_ps": 70, "percent_of_heat": 0.9}, {"branch": 1, "at": "q = (2/15, 1/15, 1/9)", "equivalent_wavevectors": 16, "frequency_cm-1": 22, "speed_km_per_s": 1.9, "lifetime_ps": 14, "percent_of_heat": 0.9}], "heat_capacity_weighted_anharmonic_linewidth_percent_of_frequency": 5.0, "cubic_forces_at_classical_thermal_displacements_percent_of_harmonic": 23, "four_phonon_percent_of_heat_carrying_phonons_scattering": 12, "tunnelling_percent_of_conductivity": 7}, "ground_state": {"method": "r²SCAN+rVV10", "program": "dft", "energy_above_hull_meV_per_atom": 0, "magnetic_order": "ferromagnetic"}, "notes_on_the_results": {"notes": ["The force constants were fitted to the forces in 108 randomly displaced supercells, without the long-range forces of Born charges, which couldn't be calculated.", "The conductivity would be 15% higher without four-phonon scattering, and 2% lower in the relaxation-time approximation.", "Our own correction for the longest sound waves, which phono3py's mesh samples poorly, gives 6% of the conductivity.", "The grains' walls are taken to scatter every phonon. The conductivity in grains includes 0.12 W/(m K) of tunnelling, which was calculated again with the walls' scattering added to the modes' widths. The values by axis within one grain include tunnelling.", "Tunnelling isn't calculated again for the mean values without four-phonon scattering and with one isotope of each element, but is held at 0.12 W/(m K).", "By the fitted force constants, the lowest optical mode at Γ is 53 cm⁻¹, moving the atoms mostly perpendicular to c, with 89% of its kinetic energy on Cm and 11% on Te; and the lowest mode of the waves that double the cell, at Z, is 33 cm⁻¹, moving the atoms mostly perpendicular to c, with 59% of its kinetic energy on Cm and 41% on Te. Under 40 cm⁻¹ the fit can be off by tens of cm⁻¹, and can hide a weak instability. A mode can be low because its atoms are heavy, so these shares needn't show which atom is held most loosely.", "At 600 K its phonons are strongly damped. Heat then also shifts their frequencies, which is left out, and can change the value by a third or more.", "A separate calculation of its harmonic spectrum, by frozen waves, found no imaginary mode at its own wavevectors.", "The remaining notes are on the crystal's structure and ground state.", "The gap depends on the magnetic order: on the k-points of the final runs in r²SCAN+rVV10, an order with opposed spins at +2.0 meV per Cm has a gap about 0.4 eV wider than the given order's.", "At its size, the gap in r²SCAN+rVV10 is typically 20 to 40% too narrow, by our tests, and can be under half the real one."], "on_the_method": {"known_error": "In our test of r²SCAN near 300 K on 7 crystals with such strongly damped phonons, it was typically a factor of 1.4 from the measured value, and mostly too low. None of those was a metal or a magnet, or held hydrogen."}}, "run_times": {"this_property": ["Drawing of randomly displaced supercells: 1 s on 4 vCPUs (AMD EPYC).", "r²SCAN+rVV10 single point, 112 runs (spin-polarised): from 45 s (24 atoms, 2×2×2 k-mesh) to 4.5 min (30 atoms, 3×3×3 k-mesh) on 16 vCPUs, summing to 3.4 h.", "PBEsol+U single point, 5 runs (6 atoms, spin-polarised): from 3 s (36 k-points, light settings) to 28 s (576 k-points) on 4 vCPUs, summing to 45 s.", "PBEsol+U search for the lowest filling of the orbitals, 2 runs (6 atoms, 18 k-points, spin-polarised, light settings): 4 to 6 s each on 4 vCPUs (Intel Xeon).", "PBEsol+U relaxation, 2 runs (6 atoms, spin-polarised): 28 s (294 k-points, 2 steps) and 39 s (128 k-points, 5 steps) on 4 vCPUs (Intel Xeon).", "PBEsol+U single point with band energies, 2 runs (6 atoms, 576 k-points, spin-polarised): 26 s (bands at 152 k-points) and 30 s (bands at 458 k-points) on 16 vCPUs.", "PBEsol+U single point with band energies (6 atoms, 576 k-points, bands at 14 k-points, spin-polarised): 27 s on 4 vCPUs (Intel Xeon).", "phono3py and FourPhonon, phonon Boltzmann transport with three-phonon scattering and randomly sampled four-phonon processes, after a fit of force constants to given forces (6 atoms, 2,025 three-phonon q-points): 3.2 min on 16 vCPUs (AMD EPYC).", "Together these used 55 vCPU-hours."]}}